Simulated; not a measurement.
{"material": "amorphous Sb₅₃Ge₁₄Se₃₃", "nominal_atomic_percent": {"Ge": 14.0, "Sb": 53.0, "Se": 33.0}, "how_its_cells_were_made": "A learned potential (a NEP) cooled 6 melts of about 100 atoms (starting temperature 1200 K) at 0.7 K/ps, under 0.3 GPa, and another, PET-MAD, annealed them. VASP, in r²SCAN+rVV10 without spin, then relaxed each glass's atoms and volume at 0 K. The melts were cooled under a load, which was chosen to bring six trial glasses near their measured densities. So fast a quench leaves more disorder than a real glass has, and the composition may really crystallise or unmix.", "cell": "Number 3 of 6. One cell's values scatter about the glass's.", "atoms_in_the_cell": {"Ge": 14, "Sb": 52, "Se": 32}, "structure": {"method": "A learned potential's quench, last relaxed in r²SCAN+rVV10 by our DFT code.", "cubic_cell_side_angstrom": 14.313, "positions_angstrom": {"Ge": [[10.94, 13.84, 12.51], [11.06, 1.03, 3.51], [10.72, 1.98, 1.23], [4.42, 1.77, 3.76], [4.05, 2.01, 11.75], [11.55, 12.91, 9.1], [11.96, 10.24, 6.28], [10.89, 2.99, 10.38], [4.27, 4.49, 11.79], [2.84, 8.13, 4.39], [0.75, 4.11, 13.48], [4.56, 2.9, 5.95], [8.17, 8.64, 12.67], [11.35, 9.43, 3.95]], "Sb": [[4.5, 13.16, 9.3], [9.47, 7.53, 4.64], [12.49, 11.55, 12.71], [9.54, 4.98, 11.5], [6.87, 3.28, 9.15], [6.23, 6.36, 3.45], [12.65, 1.46, 11.81], [4.9, 3.31, 1.6], [9.81, 6.73, 7.41], [0.3, 13.9, 0.91], [1.34, 10.15, 3.35], [10.64, 5.05, 3.84], [5.37, 5.47, 6.02], [6.08, 9.52, 1.95], [0.5, 13.24, 12.4], [12.03, 5.05, 13.02], [0.32, 2.83, 9.97], [12.87, 6.62, 10.66], [8.07, 11.28, 13.0], [13.85, 13.52, 6.2], [2.52, 11.13, 11.89], [1.18, 5.63, 9.98], [3.42, 6.22, 2.54], [9.54, 4.46, 1.04], [4.09, 11.5, 5.8], [3.61, 12.3, 3.1], [8.38, 8.03, 0.97], [1.73, 8.18, 8.6], [4.35, 4.86, 9.16], [6.81, 12.52, 6.23], [6.11, 0.88, 0.54], [9.99, 9.91, 9.53], [13.19, 2.1, 0.26], [4.6, 7.8, 8.68], [9.97, 10.44, 0.79], [3.43, 0.48, 13.83], [1.98, 2.92, 6.83], [13.61, 4.25, 3.46], [2.09, 0.44, 3.74], [13.43, 6.3, 5.54], [11.57, 12.72, 3.69], [8.86, 12.33, 2.7], [5.99, 14.0, 3.19], [6.01, 5.53, 13.52], [12.89, 7.48, 0.07], [10.15, 3.24, 6.08], [1.92, 6.47, 6.3], [2.25, 0.04, 6.59], [3.96, 8.13, 0.48], [9.27, 13.56, 10.42], [6.81, 6.96, 11.13], [7.89, 3.38, 13.21]], "Se": [[4.82, 8.62, 11.12], [12.25, 4.28, 8.88], [6.18, 1.28, 10.93], [8.09, 8.46, 8.3], [1.79, 3.48, 4.27], [8.13, 10.77, 4.74], [6.04, 11.54, 0.27], [0.4, 5.85, 1.07], [2.54, 1.35, 10.01], [2.36, 5.9, 12.33], [12.85, 12.07, 1.51], [10.43, 8.59, 11.8], [14.25, 10.96, 6.6], [13.23, 0.2, 8.56], [1.8, 9.59, 0.87], [2.29, 2.65, 0.7], [12.73, 11.08, 10.13], [12.58, 2.18, 5.07], [13.48, 8.15, 3.65], [9.61, 0.09, 0.16], [4.67, 12.64, 11.9], [4.89, 9.05, 5.24], [9.05, 1.23, 4.81], [7.78, 4.82, 6.81], [10.51, 12.02, 7.09], [14.14, 8.4, 12.33], [6.44, 11.41, 8.64], [9.52, 1.5, 9.04], [6.15, 1.64, 7.21], [7.33, 4.06, 2.84], [2.37, 11.53, 9.34], [11.84, 8.55, 8.07]]}}, "density": {"method": "The volume that VASP's r²SCAN+rVV10 gave after the learned potential's quench.", "known_error": "It was about 4% under the measured density in 32 chalcogenide glasses and films.", "g_per_cm3": 5.59}, "thermal_conductivity": {"method": "Calculated by the harmonic theory of Allen and Feldman, in r²SCAN+rVV10 without spin, by our plane-wave PAW DFT code. That relaxed the cell's atoms again at its volume, to 0.003 eV/Å, and found its force constants by perturbation theory, at 300 eV and Γ. They were interpolated to 4×4×4 wavevectors. The long-ranged forces of the Born charges are left out in this cell, where the filled and empty levels at that k-point, which may be a defect's, lie within 0.5 eV, and the levels there are smeared by 0.05 eV. A mode's diffusivity sums its couplings to the others by the heat flux, and we gave that sum's delta function a Gaussian's standard deviation of 0.36 meV, which is four spacings of the lower half of the modes. The modes have Bose–Einstein statistics, and the structure is frozen at every temperature. Anharmonicity, the long free paths of sound waves, any electrons' heat and a film's interfaces are left out.", "known_error": "It usually reads low, and it failed its check on changes. For about 35 chalcogenide glasses and films at room temperature, it gave a median of about 0.75 of the measured value, and 0.6 to 1.15 for eight in ten. Most bulk selenides read about 0.7, as did Ge₂Sb₂Te₅, the best-measured film, while one laboratory's films and two Te-rich glasses mostly read high. It followed the changes among bulk Ge–Ga–Se glasses, but among like tellurides it did worse than assuming none. Other temperatures are unchecked, and many such glasses soften or crystallise below 600 K.", "at_300_k_w_per_m_k": 0.157, "along_x_y_and_z_at_300_k_w_per_m_k": [0.155, 0.151, 0.164], "by_temperature_w_per_m_k": {"100 K": 0.146, "150 K": 0.152, "200 K": 0.155, "250 K": 0.156, "300 K": 0.157, "400 K": 0.157, "500 K": 0.158, "600 K": 0.158}}, "run_times": ["r²SCAN+rVV10 relaxation, perturbation theory and Allen–Feldman sums in our DFT code (98 atoms): 895 s on 16 vCPUs (AMD EPYC)."]}